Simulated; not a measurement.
{"formula": "Ti3Zn5", "space_group": "Cmmm", "property": "plasma frequency and Fermi velocity", "method": {"name": "r²SCAN", "program": "The DFT code and BoltzTraP2 26.3.1", "known_error": "In our tests on 28 metals, its plasma frequencies missed the measured ones by 13% in the median and were mostly too high, most of all in the magnets Fe and FeSn, at 1.7 and 2.6 times the measured."}, "notes": ["BoltzTraP2 interpolated the bands from 1713 irreducible k-points. The sums over the Fermi surface are at 300 K, without spin–orbit coupling. The plasma frequency is Drude's, unscreened. All electrons are taken to have one mean free path λ, which isn't calculated. Correlations that make electrons heavier are left out.", "These are the figures of the magnetic order that is given, and can change much with that order.", "The remaining notes are on the crystal's structure and ground state.", "r²SCAN can give a metal moments that are too large, or that the real one lacks, and can choose the wrong order."], "structure": {"cell": {"a": 7.886, "b": 7.815, "c": 3.917}, "sites": [["Ti", "2a", 0, 0, 0], ["Ti", "4j", 0, 0.2503, 0.5], ["Zn", "2b", 0.5, 0, 0], ["Zn", "4e", 0.25, 0.25, 0], ["Zn", "4h", 0.2486, 0, 0.5]], "relaxed_in": "r²SCAN", "starting_structure": "a calculated one from the Alexandria database"}, "values": {"plasma_frequency_eV": 2.91, "rms_fermi_velocity_1e5_m_per_s": 2.98, "resistivity_times_mean_free_path_1e-16_ohm_m2": 18.4, "lowest_plasma_frequency_eV": 2.33, "highest_plasma_frequency_eV": 3.73, "resistivity_times_mean_free_path_along_best_axis_1e-16_ohm_m2": 11.5, "resistivity_times_mean_free_path_along_worst_axis_1e-16_ohm_m2": 27.7}, "ground_state": {"method": "r²SCAN", "program": "dft", "energy_above_hull_meV_per_atom": 83, "magnetic_order": "antiferromagnetic"}, "notes_on_the_results": {"notes": ["The plasma frequency is 3.73 eV along c, 2.46 along b and 2.33 along a, with a root mean square of 2.91. On their own k-mesh, these sums have 0.55 states per eV and atom at the Fermi level.", "The resistivity times λ is 11.5 × 10⁻¹⁶ Ω m² along c, 25.0 along b and 27.7 along a, with a harmonic mean of 18.4."]}, "run_times": {"this_property": ["r²SCAN single point with band energies, 8 runs (16 atoms, 448 k-points, spin-polarised): from 35 s (bands at 86 k-points) to 3.0 min (bands at 320 k-points) on 16 vCPUs, summing to 11 min.", "BoltzTraP2, band interpolation and Boltzmann transport, 4 runs (16 atoms, 20 bands): from 4 s (233 irreducible k-points) to 15 s (1,713 irreducible k-points) on 4 vCPUs (Intel Xeon), summing to 29 s.", "Together these used 3.0 vCPU-hours."]}}